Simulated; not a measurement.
{"formula": "Hf2Pd9Te", "space_group": "P4/mmm", "property": "relaxed structure and formation energy", "method": {"name": "r²SCAN", "program": "dft", "known_error": "On alloys and other crystals with few anions or none in our tests, it missed measured formation enthalpies by 0.05 eV per atom and volumes by 1.5% on average. Its competing phases and elements may have used any of our builds. Put on one zero, their energies agreed within 0.13 meV per atom in nine of ten, but about one magnetic run in fifty ended in another state."}, "notes": ["A learned potential took the relaxation's first steps, and DFT finished it. No distortion of lower symmetry was looked for, except any that an order of spins or orbitals brings, so the crystal may be unstable against one.", "The values with spin–orbit coupling rest on a further run, with no atom moved. All the others leave it out.", "The hull is built from a list of measured and predicted phases of these elements, in the same method. Most of those were relaxed by a learned potential and then loosely by DFT, which in a few left the potential's cell as it was.", "In our tests the cohesive energies of 22 transition metals missed by 0.4 eV per atom on average, and a compound carries its elements' errors in proportion.", "The states at the Fermi level are averaged over about 0.1 eV.", "A label such as Pd1 counts that element's sites, in the structure's order.", "The formation energy is relative to hcp Hf, fcc Pd (ferromagnetic in r²SCAN, unlike the real metal; the moments lower that metal by about 10 meV per Pd atom) and trigonal Te.", "Our list of phases has no other structure of this formula, so none was compared."], "values": {"formation_energy_eV_per_atom": -0.664, "energy_above_hull_meV_per_atom": 26, "cohesive_energy_eV_per_atom": 4.99, "band_gap_eV": 0.0, "states_at_fermi_level_per_eV_per_atom": 0.47, "unenhanced_sommerfeld_coefficient_mJ_per_K2_per_mol_of_atoms": 1.11, "density_g_per_cm3": 12.33, "volume_Å3_per_atom": 16.19, "magnetic_order": "none", "formation_energy_with_spin_orbit_eV_per_atom": -0.66, "band_gap_with_spin_orbit_eV": 0.0, "states_at_fermi_level_with_spin_orbit_per_eV_per_atom": 0.48, "dimensions_of_bonding": 3, "is_polar": false, "nearest_neighbours_Å": {"Hf–Pd": 2.76, "Pd–Pd": 2.79, "Pd–Te": 2.82}, "neighbours": {"Hf": "12 Pd (4 at 2.76, 4 at 2.82 and 4 at 2.83 Å) [cuboctahedron]", "Pd1": "4 Te at 2.82 Å and 8 Pd at 2.96 Å", "Pd2": "8 Pd (4 at 2.80 and 4 at 2.82 Å) and 4 Hf at 2.83 Å [cuboctahedron]", "Pd3": "8 Pd (4 at 2.79 and 4 at 2.80 Å) and 4 Hf at 2.82 Å [cuboctahedron]", "Pd4": "2 Hf at 2.76 Å, 8 Pd (2 at 2.79, 4 at 2.82 and 2 at 2.96 Å) and 2 Te at 2.96 Å", "Te": "12 Pd (4 at 2.82 and 8 at 2.96 Å) [TePd₁₂ cuboctahedron]"}, "shortest_distances_of_other_pairs_Å": {"Hf–Hf": 3.99}, "lowest_mixture_of_other_formulas": [{"formula": "HfPd3", "space_group": "P6_3/mmc", "share_of_atoms": 0.417, "formation_energy_eV_per_atom": -0.881, "structure_is_from": "the Materials Project"}, {"formula": "HfPd5", "space_group": "Cmmm", "share_of_atoms": 0.375, "formation_energy_eV_per_atom": -0.64, "structure_is_from": "the Materials Project"}, {"formula": "Pd3Te2", "space_group": "R32", "share_of_atoms": 0.208, "formation_energy_eV_per_atom": -0.398, "structure_is_from": "OQMD"}], "energy_above_that_mixture_meV_per_atom": 26}, "structure": {"cell": {"a": 3.992, "c": 12.186}, "sites": [["Hf", "2g", 0, 0, 0.3353], ["Pd", "1c", 0.5, 0.5, 0], ["Pd", "2e", 0, 0.5, 0.5], ["Pd", "2h", 0.5, 0.5, 0.339], ["Pd", "4i", 0, 0.5, 0.1791], ["Te", "1a", 0, 0, 0]], "relaxed_in": "r²SCAN", "before_relaxation": {"source": "a calculated one from the Alexandria database", "space_group": "P4/mmm", "cell": {"a": 4.026, "c": 12.234}, "sites": [["Hf", "2g", 0, 0, 0.3354], ["Pd", "1c", 0.5, 0.5, 0], ["Pd", "2e", 0, 0.5, 0.5], ["Pd", "2h", 0.5, 0.5, 0.3378], ["Pd", "4i", 0, 0.5, 0.1775], ["Te", "1a", 0, 0, 0]]}}, "notes_on_the_results": {"notes": ["Through its 4 Te, Pd1 shares edges with 12 Pd, and corners with 20 Pd (Pd–Te–Pd 119 to 180°). Through its 2 Te, Pd4 shares edges with 3 Pd, and corners with 16 Pd (Pd–Te–Pd 57 to 180°). That count leaves out Hf.", "No lower state came from starting with parallel or opposed spins."]}, "run_times": {"relaxation_and_ground_state": ["The learned potential PET-MAD, first guess at the structure, which DFT may not use (12 atoms): 11 s on 4 vCPUs (Intel Xeon).", "r²SCAN single point, 9 runs (12 atoms): from 17 s (243 k-points, light settings) to 43 s (243 k-points, spin-polarised, light settings) on 4 vCPUs (Intel Xeon), summing to 4.2 min.", "r²SCAN single point, 3 runs (24 atoms, spin-polarised, light settings): from 9 s (100 k-points) to 23 s (128 k-points) on 16 vCPUs (AMD EPYC), summing to 42 s.", "r²SCAN relaxation (12 atoms, 196 k-points, 5 steps): 13 s on 16 vCPUs (Intel Xeon).", "r²SCAN single point with band energies (12 atoms, 256 k-points, bands at 126 k-points): 18 s on 16 vCPUs (Intel Xeon).", "r²SCAN single point with density of states (12 atoms, 150 k-points, 1,200-point k-mesh for the density of states): 8 s on 16 vCPUs (AMD EPYC).", "r²SCAN+SOC single point with density of states (12 atoms, 150 k-points, 1,200-point k-mesh for the density of states): 65 s on 16 vCPUs (Intel Xeon).", "Together these used 56 vCPU-minutes."]}}